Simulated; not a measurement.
{"formula": "Cs2MnSe2", "space_group": "Ibam", "property": "effective masses", "method": {"name": "r²SCAN+rVV10 without spin–orbit coupling or phonons, as the bare bands' conductivity masses, averaged over each edge's carriers at 300 K", "program": "The DFT code and BoltzTraP2 26.3.1", "known_error": "We have no test on magnets or on bands as narrow as its holes', whose masses depend strongly on the functional, and whose real carriers often hop as small polarons."}, "notes": ["A carrier's mass is the harmonic mean over directions.", "The distance to the next band is the least at one k-point, among the states within 0.1 eV of the edge.", "The moments are held in their order, which a real crystal may have lost at 300 K. Another order, even of nearly the same energy, can halve or double a heavy mass.", "Values are capped at 50 mₑ. A heavier mass is only rough, and the interpolation's noise can make it far too light.", "Coordinates of k are in the reciprocal axes of the conventional cell.", "The remaining notes are on the crystal's structure and ground state.", "Without a U, the gap in r²SCAN+rVV10 of a compound with moments on an open d shell can be several times too narrow.", "r²SCAN+rVV10 can choose the wrong magnetic order, or give one to a crystal that really has none."], "caution": "Some of these results are doubtful; see the notes after them.", "values": {"electron_mass_mₑ": 0.41, "electron_masses_by_direction_mₑ": {"along c": 0.39, "along a": 0.41, "along b": 0.42}, "electron_density_of_states_mass_mₑ": 0.4, "effective_density_of_conduction_states_at_300_K_per_cm3": 6.3e+18, "conduction_bottom_at": "Γ", "distance_to_the_next_conduction_band_of_its_spin_eV": 0.35, "hole_mass_mₑ": 5.9, "hole_masses_by_direction_mₑ": {"along c": 2.9, "along a": 6.3, "along b": "over 50"}, "hole_density_of_states_mass_mₑ": 7.6, "effective_density_of_valence_states_at_300_K_per_cm3": 5.3e+20, "valence_top_at": "near k = (0, 0.04, 0.47)", "distance_to_the_next_valence_band_of_its_spin_eV": 0.03}, "structure": {"cell": {"a": 7.535, "b": 14.323, "c": 6.596}, "sites": [["Cs", "8j", 0.1612, 0.3512, 0], ["Mn", "4a", 0, 0, 0.25], ["Se", "8j", 0.1796, 0.0972, 0]], "relaxed_in": "r²SCAN+rVV10", "starting_structure": "a measured one from the Crystallography Open Database"}, "ground_state": {"method": "r²SCAN+rVV10", "program": "dft", "energy_above_hull_meV_per_atom": 0, "magnetic_order": "antiferromagnetic"}, "notes_on_the_results": {"notes": ["Holes, whose edge lies at a point near k = (0, 0.04, 0.47): 2.91 mₑ along c, 6.32 along a and 93 along b, with a harmonic mean of 5.86. Their density-of-states mass, with all bands and valleys, is 7.62 mₑ. At the edge's own wavevector, the next band of its spin lies 0.09 eV lower. Among the states within 0.1 eV of the edge, that vertical distance falls to about 0.03 eV.", "HSE06 puts the valence top at zone-boundary point k = (0, 0.5, 0.5), so the holes' masses may differ from these."]}, "run_times": {"this_property": ["r²SCAN+rVV10 single point with band energies, 7 runs (10 atoms, 120 k-points, spin-polarised): from 12 s (bands at 1 k-point) to 74 s (bands at 320 k-points) on 16 vCPUs (AMD EPYC), summing to 4.9 min.", "BoltzTraP2, band interpolation and Boltzmann transport (10 atoms, 12 bands, 336 irreducible k-points): 11 s on 4 vCPUs (AMD EPYC).", "Together these used 80 vCPU-minutes."]}}